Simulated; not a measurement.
{"formula": "PbZnSiO4", "space_group": "Pna2_1", "property": "spin–orbit splittings at the band edges", "method": {"name": "r²SCAN with spin–orbit coupling", "program": "dft", "known_error": "In our tests on 11 semiconductors with no atom heavier than tellurium, r²SCAN's split-off energies were typically 5% under the measured ones (in Carrier and Wei, arXiv:cond-mat/0403409), while its gaps are usually too narrow, and its spin splittings have had only one test against measurement (Sakano et al., arXiv:1205.3005)."}, "notes": ["The bands, and so the gap, were made self-consistent with spin–orbit coupling, with no atom moved.", "Coordinates of k are in the reciprocal axes of the conventional cell.", "The remaining notes are on the crystal's structure and ground state.", "The gap in r²SCAN is typically 20 to 30% too narrow, by our tests.", "With spin–orbit coupling a gap in r²SCAN is usually too narrow, so it needn't be nearer the real one than the gap without."], "caution": "The crystal's structure or ground state is in some doubt; see the notes after the results.", "structure": {"cell": {"a": 8.253, "b": 18.969, "c": 5.058}, "sites": [["Pb", "4a", 0.0361, 0.2307, 0], ["Pb", "4a", 0.1492, 0.4415, 0.0267], ["Zn", "4a", 0.0003, 0.0574, 0.4716], ["Zn", "4a", 0.1796, 0.6561, 0.9696], ["Si", "4a", 0.1986, 0.3226, 0.4735], ["Si", "4a", 0.2306, 0.0729, 0.9623], ["O", "4a", 0.036, 0.3544, 0.3223], ["O", "4a", 0.0698, 0.0351, 0.8331], ["O", "4a", 0.1107, 0.5254, 0.3993], ["O", "4a", 0.1507, 0.8714, 0.8886], ["O", "4a", 0.1696, 0.3191, 0.7894], ["O", "4a", 0.2016, 0.0804, 0.2812], ["O", "4a", 0.2196, 0.2433, 0.3455], ["O", "4a", 0.2486, 0.1519, 0.8353]], "relaxed_in": "r²SCAN", "starting_structure": "a measured one from the Crystallography Open Database"}, "values": {"r²SCAN_gap_without_the_coupling_eV": 3.5, "r²SCAN_gap_with_the_coupling_eV": 3.29, "valence_top_at": "near k = (0.46, 0, 0)", "conduction_bottom_at": "near k = (0, 0.5, 0.49)", "valence_spin_splitting_meV": 3, "valence_spin_splitting_coefficient_α_eV_Å": 0.08, "conduction_spin_splitting_meV": 5, "conduction_spin_splitting_coefficient_α_eV_Å": 0.2}, "ground_state": {"method": "r²SCAN", "program": "dft", "energy_above_hull_meV_per_atom": 0, "magnetic_order": "none"}, "notes_on_the_results": {"notes": ["Without the coupling, neither edge is a threefold level that lies clear of the other bands, so no split-off energy is given.", "Spins at the valence edge: the band's two branches lie 2.9 meV apart. The edge lies 0.032 Å⁻¹ from the zone-boundary point k = (0.5, 0, 0), where time reversal makes them meet, and under 1 meV higher than the band there. Near that point they part by 2αk, with a linear coefficient α of 0.08 eV Å along [1 0 0], 0.05 along [0 0 1], and next to nothing at right angles to both. The spins keep mostly to one axis, along [0 1 0]. Their component along it makes up 100% of their squared length, with each direction of k weighted by its splitting squared. But the spin–orbit field that splits the branches keeps less to one axis than the spins do, since they follow it more fully along some axes than along others. The field's share, which is the largest α² over the sum of α² along α's three principal axes, is 72%, and counts as the overall share. Rashba's pattern makes up 50% of the spins' squared length, with the same weights.", "Spins at the conduction edge: the band's two branches lie 5.2 meV apart. The edge lies 0.013 Å⁻¹ from the zone-boundary point k = (0, 0.5, 0.5), where time reversal makes them meet, and 1.5 meV lower than the band there. Near that point they part by 2αk, with a linear coefficient α of 0.20 eV Å along [0 0 1] and next to nothing across it. The two branches carry next to no spin.", "The remaining notes are on the crystal's structure and ground state.", "The ground state's band edges weren't searched for again with spin–orbit coupling, so its gap with that may be too wide."]}, "run_times": {"this_property": ["r²SCAN+SOC single point with band energies (56 atoms, 12 k-points, with a search for the band edges over many further k-points): 7.6 min on 16 vCPUs (AMD EPYC)."]}}